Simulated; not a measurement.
{"step": "HfCpCl3* + H* → HfCpCl2* + HCl*", "abbreviations": {"Cp": "cyclopentadienyl, C5H5"}, "face": "HfN(100)", "about": "Part of a network of reactions for the thermal atomic layer deposition of HfN on itself. The slab was cut from the crystal at rev-vdW-DF2's lattice (a = 4.529 Å), and is 6.9 Å thick, with its lowest 50% of atoms held and Hf and N outermost. In rev-vdW-DF2 it had the lowest surface energy of 6 endings with the film's own formula, of 6 low-index faces that aren't polar, each in its smallest cell. In rev-vdW-DF2's tests of this slab with Cl, CO and an adatom, a finer k-mesh than the energies' moved an energy of adsorption by up to 0.02 eV (1.1%), a wider cell (where the site was the same) by 0.01 eV (0.6%), and more held layers by 0.07 eV (3.0%), where the percentages are of those energies' mean size. Its low work function can bring the program's warning of density in the vacuum, but 7.5 Å more vacuum moved the energies of NH₃, NH₂ and Br by at most 0.001 eV (0.1% of their binding). Vibrations are taken on a rigid slab, so by the reduced mass the stretch of a bond to one of its N, other than H's, can be a quarter or more too low.", "method": "Plane-wave PAW DFT in our DFT code. rev-vdW-DF2 made the structures and vibrations, from starts that learned potentials proposed, and r²SCAN+rVV10, optB88-vdW and RPBE are single points on those structures. optB88-vdW is close kin to rev-vdW-DF2, so their agreement shows little, and RPBE has no dispersion, so it binds large fragments too weakly. A star marks what is adsorbed. Each fragment is alone in its cell on a clean face, where a film that grows is crowded and rough. Energies are electronic, with no zero-point energy unless they say so. The slab is Hf40N40, with its lowest 40 atoms held, in a cell of 1.03 nm² by 25 Å, with a dipole correction. Its k-mesh is 2×2 shifted for structures and 3×3 for energies, which are extrapolated from a Gaussian smearing of 0.2 eV. Each energy had a search for lower electronic states. rev-vdW-DF2's also tested for a magnet, and the other methods have spin only where it found one. Wavenumbers are with the slab held still, so by the reduced mass the stretch of a bond to one of its atoms is too low, by up to about half where that atom is much the lighter. Reactants and products are each at their lowest found, and apart, from runs that aren't among those timed here. For a metal complex that any cycle doses, a whole silane, H2, O2, O3 and N2O, that is only among the forms in which it lands from the gas. Atoms count as bonded within 1.22 times the sum of their covalent radii plus 0.1 Å, and hollows of different stacking aren't told apart.", "search": "The learned potential PET-MAD began 36 scans and 80 guesses with the bonds half made, and refined the lowest, which it also tried at 24 other places. Another learned potential climbed from 32 copies of the lowest tops. DFT tried 2 of the lowest paths, and a lower one may exist. Moves between sites and conformers are taken to be faster than the step. One calculator jumped between all these structures, which is the likely cause of any warning on its trajectory's energy.", "known_errors": ["Against 15 barriers of small molecules on Ru, Rh, Ir and NiAl, derived from measurements (three are those of functionals that match molecular beams, one of them RPBE), the mean absolute error was 0.41 eV (46% of the mean size) in rev-vdW-DF2, 0.50 (55%) in r²SCAN+rVV10, 0.35 (39%) in optB88-vdW and 0.16 (18%) in RPBE. On average rev-vdW-DF2 put the 7 from the gas 0.56 eV (77%) too low, the 5 splittings on the surface 0.29 eV (31%) too low and the 3 recombinations 0.28 eV (22%) too high. In rev-vdW-DF2, 29 differences between them of over 0.2 eV (0.87 on average) were 58% off, and 86% had the right sign. So rev-vdW-DF2 missed our pass mark (0.2 eV and 25%, with differences under 50% off and 85% right in sign). RPBE met it. Trends between faces are barely tested. No measured case had a halogen, a precursor or a large ligand, or was on Mo or a silicide.", "In all 26 whole reactions that were checked against tabulated enthalpies (of metal halides, carbonyls and RuO₄), all four methods put the way from the gaseous precursor to the film too far uphill, by a mean 1.6 to 1.9 eV a molecule (47% to 57% of the mean size). Their spread doesn't show this error, and how it's shared among the steps is unknown.", "A random 162 steps were searched again on PET-MAD alone, about three times as hard and from another seed. In rev-vdW-DF2 its top was over 0.1 eV lower (about 14% of a typical barrier) in 24, and that much higher in 11. Only 10 of the lower ones were converged saddles that lead to the products, and those were at most 0.5 eV lower.", "As a test of the program alone, VASP made r²SCAN+rVV10 single points on the same structures for 1099 steps of smaller fragments without spin. Its barriers differed from our DFT code's by a mean 0.004 eV (0.6% of their mean size), and by at most 0.03."], "outcome": "On the lowest proposed path DFT couldn't converge this step's saddle, so the barrier is only an estimate, which may be too high or too low. The top is no stationary point: DFT relaxed it with its reacting coordinates held where PET-MAD's path was highest, and with springs on any other bond within the adsorbate that was about to part. ", "in_rev-vdW-DF2": {"apart": {"HfCpCl3*": "Hf to 4 Hf and 1 N; C to 1 Hf; Cl to 1 Hf (×3)", "H*": "H to 1 Hf", "HfCpCl2*": "Hf to 4 Hf and 1 N; Cl to 1 Hf (×2)"}, "at_the_top": {"bonds_to_the_slab_Å": {"Hf1–N(s)": [2.23], "Hf1–Hf(s)": [3.08, 3.23, 3.24, 3.34], "C2–Hf(s)": [2.81], "Cl12–Hf(s)": [2.66], "Cl13–Hf(s)": [2.58], "Cl14–Hf(s)": [2.55]}, "own_bonds_Å": {"Hf1–C2": 2.44, "Hf1–C4": 2.46, "C2–C4": 1.43, "Hf1–C6": 2.49, "C4–C6": 1.42, "Hf1–C8": 2.52, "C6–C8": 1.42, "Hf1–C10": 2.49, "C2–C10": 1.43, "C8–C10": 1.42, "Hf1–Cl13": 2.56, "Hf1–Cl14": 2.57, "Cl12–H15": 1.39}, "bader_charge_e": -0.83, "bader_charges_e": {"Hf1": 1.61, "C2": -0.29, "C4": -0.16, "C6": -0.15, "C8": -0.14, "C10": -0.13, "Cl12": -0.46, "Cl13": -0.72, "Cl14": -0.7}, "work_function_eV": {"clean": 2.87, "with_it": 3.3}, "d_band_centre_of_the_bonded_atoms_when_clean_eV": 1.44, "largest_move_of_a_slab_atom_Å": 0.18}}, "notes": ["HCl* has no energy, as it relaxed to Cl* + H*."], "doubts": ["Some of these results are doubtful; see the notes after them."], "notes_on_the_results": {"doubts": ["No minimum was found for HCl on this face, so the barrier leaves out the products. With HCl as a gas they lie 2.84 eV above the reactants in rev-vdW-DF2, and 0.19 eV above this top, so freeing it takes at least that much more."]}, "run_times": ["a search for a fragment's poses with the learned potential PET-MAD (94 atoms): 861 s on 16 vCPUs (AMD EPYC).", "a search for a step's saddles with the learned potential PET-MAD (95 atoms): 3,419 s on 16 vCPUs (AMD EPYC).", "rev-vdW-DF2 search for a saddle and its ends in our DFT code, with the learned potential PET-MAD choosing the steps, 2 runs (95 atoms): 1,048 to 5,443 s each on 16 vCPUs (AMD EPYC).", "rev-vdW-DF2 relaxation of a slab in our DFT code (80 atoms): 41 s on 16 vCPUs (AMD EPYC).", "rev-vdW-DF2 single point on a slab in our DFT code, with a search for lower electronic states, 3 runs (80 to 95 atoms): 50 to 641 s each on 16 vCPUs (AMD EPYC, Intel Xeon).", "r²SCAN+rVV10 single point on a slab in our DFT code, with a search for lower electronic states, 2 runs (80 to 95 atoms): 185 to 226 s each on 16 vCPUs (AMD EPYC).", "optB88-vdW single point on a slab in our DFT code, with a search for lower electronic states, 2 runs (80 to 95 atoms): 68 to 138 s each on 16 vCPUs (AMD EPYC, Intel Xeon).", "RPBE single point on a slab in our DFT code, with a search for lower electronic states, 2 runs (80 to 95 atoms): 54 to 60 s each on 16 vCPUs (AMD EPYC).", "searches for saddles and their ends with a learned potential, and not DFT (95 atoms): 11 s on one shared H100.", "rev-vdW-DF2 force constants of an adsorbate by finite differences in our DFT code, 3 runs (95 atoms): 591 to 3,108 s each on 16 vCPUs (AMD EPYC, Intel Xeon)."]}